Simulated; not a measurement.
{"material": "amorphous Al₀.₇Y₀.₃O₁.₅ on 4H-SiC", "family": "amorphous insulators on GaN and silicon carbide", "design": {"channel": "4H-SiC", "host": "Al", "guest": "Y", "share": 0.3, "nitrogen": 0}, "what": "one periodic stack of amorphous Al₀.₇Y₀.₃O₁.₅ and 4H-SiC(0001), with two interfaces", "formula": "Al31Y13C120H24O78Si120", "method": "Quenched from the melt with the learned potential PET-MAD, and partly relaxed in r²SCAN with the channel's inner planes held. The barriers use this stack's line-up, HSE06 edges for the channel, and dielectric-dependent PBE0 edges for the vibrating glass. The channel is two mirrored halves, whose backs are capped with hydrogen and face each other across a gap.", "check_against_measurements": {"summary": "Barriers for holes were compared with 18 photoemission values from three groups, mostly of simple oxides on GaN. A change of insulator within one group's values was 0.63 eV off, against 1.03 eV for predicting no change, but among the metal oxides alone it was hardly better than predicting no change. Barriers for electrons failed the same check (1.6 eV off, no better than no change), and oxynitrides, the interface's own dipole and the other properties are unchecked.", "properties": {"barrier for holes": {"bar": "missed, with an error in a change of 0.63 eV, where 0.5 was allowed and predicting no change gives 1.03", "least_change_taken_as_resolved": "0.65 eV"}}, "failed": {"barrier for electrons": "an error in a change of 1.63 eV, against a bar of 0.50 and 1.60 for predicting no change"}}, "known_limit": "Against 12 measured cases on GaN and SiC, ten of this method's conduction edges were within about 0.8 eV, as often high as low. MgO's was about 3 eV too low, and that of an oxide of Al and Ti 1.5 eV too high. So a change in the barrier for electrons between insulators was no better than predicting none.", "caveats": ["By our own rule, a cell is partly crystallised if its cations' strongest Bragg peak is over half a perfect crystal's. Glassy ones have 0.15 to 0.4 of it, and some lie between.", "The hybrid's gaps of these glasses can miss those of real films by about 2 eV either way. Silica's is 9.9 eV against a measured 8.9 (Afanas'ev and Stesmans, 2000), and MgO's barriers on GaN are 2.3 eV for holes and 0.1 for electrons, against a measured 1.2 and 2.8 (Supardan and colleagues, 2019)."], "against_photoemission": "This very pair wasn't compared. In the check's Al₂O₃ on 4H-SiC, the insulator's conduction edge over the channel's valence edge is 0.82 eV below one group's measured value, and the barrier for holes is 0.71 eV above one group's measured value. This design may miss by another amount.", "quench_ps": 13.8, "partly_crystallised": false, "strongest_bragg_peak_of_the_cations": 0.191, "barriers_ev": {"electrons": 0.513, "holes": 2.932}, "r2scan_gap_at_one_k_point_ev": 2.524, "largest_force_left_ev_angstrom": 0.13, "structure_from_learned_potential": {"lattice_angstrom": [[9.228, 5.328, 0.0], [-9.228, 5.328, 0.0], [0.0, 0.0, 45.161]], "sites_fractional": [["Si", 0.0059, 0.5033, 0.6064], ["Si", 0.1658, 0.8402, 0.6092], ["Si", 0.999, 0.0031, 0.6056], ["Si", 0.1706, 0.3349, 0.6063], ["Si", 0.3306, 0.6647, 0.6066], ["Si", 0.3327, 0.1714, 0.606], ["Si", 0.5013, 0.4982, 0.6068], ["Si", 0.6681, 0.8392, 0.6042], ["Si", 0.4983, 0.0013, 0.6078], ["Si", 0.6738, 0.3346, 0.6085], ["Si", 0.8323, 0.6672, 0.6094], ["Si", 0.833, 0.1704, 0.6045], ["C", 0.168, 0.6728, 0.5938], ["C", 0.332, 0.0027, 0.5935], ["C", 0.1658, 0.1677, 0.5921], ["C", 0.3362, 0.5009, 0.5923], ["C", 0.4978, 0.8336, 0.593], ["C", 0.5053, 0.3346, 0.5935], ["C", 0.667, 0.668, 0.5938], ["C", 0.8345, 0.0045, 0.5914], ["C", 0.6659, 0.1675, 0.5928], ["C", 0.8365, 0.5031, 0.5941], ["C", 0.9976, 0.834, 0.594], ["C", 0.0029, 0.3353, 0.5924], ["Si", 0.1668, 0.6683, 0.5515], ["Si", 0.3327, 0.0001, 0.5515], ["Si", 0.1664, 0.1667, 0.5507], ["Si", 0.3341, 0.5002, 0.5509], ["Si", 0.499, 0.8332, 0.5511], ["Si", 0.5014, 0.3334, 0.5513], ["Si", 0.6666, 0.6664, 0.5513], ["Si", 0.8337, 0.001, 0.5501], ["Si", 0.666, 0.167, 0.551], ["Si", 0.8337, 0.5007, 0.5517], ["Si", 0.9996, 0.8329, 0.5516], ["Si", 0.0006, 0.3337, 0.5507], ["C", 0.1667, 0.5, 0.5372], ["C", 0.3333, 0.8333, 0.5372], ["C", 0.1667, 1.0, 0.5372], ["C", 0.3333, 0.3333, 0.5372], ["C", 0.5, 0.6667, 0.5372], ["C", 0.5, 0.1667, 0.5372], ["C", 0.6667, 0.5, 0.5372], ["C", 0.8333, 0.8333, 0.5372], ["C", 0.6667, 1.0, 0.5372], ["C", 0.8333, 0.3333, 0.5372], ["C", 0.0, 0.6667, 0.5372], ["C", 0.0, 0.1667, 0.5372], ["Si", 0.1667, 0.5, 0.4953], ["Si", 0.3333, 0.8333, 0.4953], ["Si", 0.1667, 1.0, 0.4953], ["Si", 0.3333, 0.3333, 0.4953], ["Si", 0.5, 0.6667, 0.4953], ["Si", 0.5, 0.1667, 0.4953], ["Si", 0.6667, 0.5, 0.4953], ["Si", 0.8333, 0.8333, 0.4953], ["Si", 0.6667, 1.0, 0.4953], ["Si", 0.8333, 0.3333, 0.4953], ["Si", 0.0, 0.6667, 0.4953], ["Si", 0.0, 0.1667, 0.4953], ["C", 0.1667, 0.6667, 0.4813], ["C", 0.3333, 0.0, 0.4813], ["C", 0.1667, 0.1667, 0.4813], ["C", 0.3333, 0.5, 0.4813], ["C", 0.5, 0.8333, 0.4813], ["C", 0.5, 0.3333, 0.4813], ["C", 0.6667, 0.6667, 0.4813], ["C", 0.8333, 0.0, 0.4813], ["C", 0.6667, 0.1667, 0.4813], ["C", 0.8333, 0.5, 0.4813], ["C", 0.0, 0.8333, 0.4813], ["C", 0.0, 0.3333, 0.4813], ["Si", 0.1667, 0.6667, 0.4395], ["Si", 0.3333, 0.0, 0.4395], ["Si", 0.1667, 0.1667, 0.4395], ["Si", 0.3333, 0.5, 0.4395], ["Si", 0.5, 0.8333, 0.4395], ["Si", 0.5, 0.3333, 0.4395], ["Si", 0.6667, 0.6667, 0.4395], ["Si", 0.8333, 0.0, 0.4395], ["Si", 0.6667, 0.1667, 0.4395], ["Si", 0.8333, 0.5, 0.4395], ["Si", 0.0, 0.8333, 0.4395], ["Si", 0.0, 0.3333, 0.4395], ["C", 1.0, 0.5, 0.4257], ["C", 0.1667, 0.8333, 0.4257], ["C", 0.0, 0.0, 0.4257], ["C", 0.1667, 0.3333, 0.4257], ["C", 0.3333, 0.6667, 0.4257], ["C", 0.3333, 0.1667, 0.4257], ["C", 0.5, 0.5, 0.4257], ["C", 0.6667, 0.8333, 0.4257], ["C", 0.5, 1.0, 0.4257], ["C", 0.6667, 0.3333, 0.4257], ["C", 0.8333, 0.6667, 0.4257], ["C", 0.8333, 0.1667, 0.4257], ["Si", 1.0, 0.5, 0.3838], ["Si", 0.1667, 0.8333, 0.3838], ["Si", 0.0, 0.0, 0.3838], ["Si", 0.1667, 0.3333, 0.3838], ["Si", 0.3333, 0.6667, 0.3838], ["Si", 0.3333, 0.1667, 0.3838], ["Si", 0.5, 0.5, 0.3838], ["Si", 0.6667, 0.8333, 0.3838], ["Si", 0.5, 1.0, 0.3838], ["Si", 0.6667, 0.3333, 0.3838], ["Si", 0.8333, 0.6667, 0.3838], ["Si", 0.8333, 0.1667, 0.3838], ["C", 0.1667, 0.6667, 0.3698], ["C", 0.3333, 0.0, 0.3698], ["C", 0.1667, 0.1667, 0.3698], ["C", 0.3333, 0.5, 0.3698], ["C", 0.5, 0.8333, 0.3698], ["C", 0.5, 0.3333, 0.3698], ["C", 0.6667, 0.6667, 0.3698], ["C", 0.8333, 0.0, 0.3698], ["C", 0.6667, 0.1667, 0.3698], ["C", 0.8333, 0.5, 0.3698], ["C", 0.0, 0.8333, 0.3698], ["C", 0.0, 0.3333, 0.3698], ["H", 0.1667, 0.6667, 0.3461], ["H", 0.3333, 0.0, 0.3461], ["H", 0.1667, 0.1667, 0.3461], ["H", 0.3333, 0.5, 0.3461], ["H", 0.5, 0.8333, 0.3461], ["H", 0.5, 0.3333, 0.3461], ["H", 0.6667, 0.6667, 0.3461], ["H", 0.8333, 0.0, 0.3461], ["H", 0.6667, 0.1667, 0.3461], ["H", 0.8333, 0.5, 0.3461], ["H", 0.0, 0.8333, 0.3461], ["H", 0.0, 0.3333, 0.3461], ["Si", 0.0002, 0.4992, 0.0005], ["Si", 0.1692, 0.8387, 0.9996], ["Si", 0.004, 0.0052, 0.9974], ["Si", 0.1683, 0.3326, 0.0005], ["Si", 0.3351, 0.6676, 0.0008], ["Si", 0.3408, 0.1701, 0.9999], ["Si", 0.5026, 0.5017, 0.001], ["Si", 0.6662, 0.8316, 0.9989], ["Si", 0.5085, 0.0031, 0.9978], ["Si", 0.6697, 0.3414, 0.9981], ["Si", 0.8391, 0.672, 0.0007], ["Si", 0.8337, 0.1689, 0.0002], ["C", 0.1676, 0.6677, 0.0133], ["C", 0.3402, 0.0021, 0.0129], ["C", 0.1708, 0.1686, 0.0136], ["C", 0.3345, 0.5005, 0.0138], ["C", 0.501, 0.835, 0.0135], ["C", 0.5045, 0.3373, 0.0142], ["C", 0.6688, 0.668, 0.0142], ["C", 0.834, 0.001, 0.0124], ["C", 0.6681, 0.1719, 0.0125], ["C", 0.8365, 0.5023, 0.014], ["C", 0.0034, 0.8393, 0.0136], ["C", 0.002, 0.3334, 0.014], ["Si", 0.1667, 0.667, 0.0556], ["Si", 0.3349, 0.0003, 0.0551], ["Si", 0.1671, 0.1666, 0.0554], ["Si", 0.3336, 0.4998, 0.056], ["Si", 0.5001, 0.8341, 0.0555], ["Si", 0.5011, 0.3341, 0.0557], ["Si", 0.6671, 0.6671, 0.0558], ["Si", 0.8336, 0.9999, 0.0549], ["Si", 0.6662, 0.1676, 0.0551], ["Si", 0.8335, 0.5, 0.0557], ["Si", 0.0006, 0.8349, 0.0553], ["Si", 0.0002, 0.333, 0.0559], ["C", 0.1667, 0.5, 0.0696], ["C", 0.3333, 0.8333, 0.0696], ["C", 0.1667, 1.0, 0.0696], ["C", 0.3333, 0.3333, 0.0696], ["C", 0.5, 0.6667, 0.0696], ["C", 0.5, 0.1667, 0.0696], ["C", 0.6667, 0.5, 0.0696], ["C", 0.8333, 0.8333, 0.0696], ["C", 0.6667, 1.0, 0.0696], ["C", 0.8333, 0.3333, 0.0696], ["C", 0.0, 0.6667, 0.0696], ["C", 0.0, 0.1667, 0.0696], ["Si", 0.1667, 0.5, 0.1115], ["Si", 0.3333, 0.8333, 0.1115], ["Si", 0.1667, 1.0, 0.1115], ["Si", 0.3333, 0.3333, 0.1115], ["Si", 0.5, 0.6667, 0.1115], ["Si", 0.5, 0.1667, 0.1115], ["Si", 0.6667, 0.5, 0.1115], ["Si", 0.8333, 0.8333, 0.1115], ["Si", 0.6667, 1.0, 0.1115], ["Si", 0.8333, 0.3333, 0.1115], ["Si", 0.0, 0.6667, 0.1115], ["Si", 0.0, 0.1667, 0.1115], ["C", 0.1667, 0.6667, 0.1255], ["C", 0.3333, 0.0, 0.1255], ["C", 0.1667, 0.1667, 0.1255], ["C", 0.3333, 0.5, 0.1255], ["C", 0.5, 0.8333, 0.1255], ["C", 0.5, 0.3333, 0.1255], ["C", 0.6667, 0.6667, 0.1255], ["C", 0.8333, 0.0, 0.1255], ["C", 0.6667, 0.1667, 0.1255], ["C", 0.8333, 0.5, 0.1255], ["C", 0.0, 0.8333, 0.1255], ["C", 0.0, 0.3333, 0.1255], ["Si", 0.1667, 0.6667, 0.1673], ["Si", 0.3333, 0.0, 0.1673], ["Si", 0.1667, 0.1667, 0.1673], ["Si", 0.3333, 0.5, 0.1673], ["Si", 0.5, 0.8333, 0.1673], ["Si", 0.5, 0.3333, 0.1673], ["Si", 0.6667, 0.6667, 0.1673], ["Si", 0.8333, 0.0, 0.1673], ["Si", 0.6667, 0.1667, 0.1673], ["Si", 0.8333, 0.5, 0.1673], ["Si", 0.0, 0.8333, 0.1673], ["Si", 0.0, 0.3333, 0.1673], ["C", 1.0, 0.5, 0.1811], ["C", 0.1667, 0.8333, 0.1811], ["C", 0.0, 0.0, 0.1811], ["C", 0.1667, 0.3333, 0.1811], ["C", 0.3333, 0.6667, 0.1811], ["C", 0.3333, 0.1667, 0.1811], ["C", 0.5, 0.5, 0.1811], ["C", 0.6667, 0.8333, 0.1811], ["C", 0.5, 1.0, 0.1811], ["C", 0.6667, 0.3333, 0.1811], ["C", 0.8333, 0.6667, 0.1811], ["C", 0.8333, 0.1667, 0.1811], ["Si", 1.0, 0.5, 0.223], ["Si", 0.1667, 0.8333, 0.223], ["Si", 0.0, 0.0, 0.223], ["Si", 0.1667, 0.3333, 0.223], ["Si", 0.3333, 0.6667, 0.223], ["Si", 0.3333, 0.1667, 0.223], ["Si", 0.5, 0.5, 0.223], ["Si", 0.6667, 0.8333, 0.223], ["Si", 0.5, 1.0, 0.223], ["Si", 0.6667, 0.3333, 0.223], ["Si", 0.8333, 0.6667, 0.223], ["Si", 0.8333, 0.1667, 0.223], ["C", 0.1667, 0.6667, 0.237], ["C", 0.3333, 0.0, 0.237], ["C", 0.1667, 0.1667, 0.237], ["C", 0.3333, 0.5, 0.237], ["C", 0.5, 0.8333, 0.237], ["C", 0.5, 0.3333, 0.237], ["C", 0.6667, 0.6667, 0.237], ["C", 0.8333, 0.0, 0.237], ["C", 0.6667, 0.1667, 0.237], ["C", 0.8333, 0.5, 0.237], ["C", 0.0, 0.8333, 0.237], ["C", 0.0, 0.3333, 0.237], ["H", 0.1667, 0.6667, 0.2607], ["H", 0.3333, 0.0, 0.2607], ["H", 0.1667, 0.1667, 0.2607], ["H", 0.3333, 0.5, 0.2607], ["H", 0.5, 0.8333, 0.2607], ["H", 0.5, 0.3333, 0.2607], ["H", 0.6667, 0.6667, 0.2607], ["H", 0.8333, 0.0, 0.2607], ["H", 0.6667, 0.1667, 0.2607], ["H", 0.8333, 0.5, 0.2607], ["H", 0.0, 0.8333, 0.2607], ["H", 0.0, 0.3333, 0.2607], ["O", 0.1596, 0.8606, 0.6456], ["Y", 0.3546, 0.0404, 0.6726], ["O", 0.8678, 0.9016, 0.8901], ["O", 0.1675, 0.628, 0.6953], ["O", 0.8376, 0.1891, 0.9636], ["O", 0.7121, 0.8481, 0.8181], ["Al", 0.342, 0.3415, 0.6657], ["O", 0.0756, 0.1869, 0.8901], ["O", 0.3078, 0.5764, 0.8068], ["O", 0.0176, 0.025, 0.9618], ["Al", 0.3738, 0.9659, 0.8976], ["O", 0.5424, 0.0009, 0.9608], ["Al", 0.5989, 0.267, 0.8777], ["O", 0.6129, 0.1901, 0.8442], ["O", 0.9474, 0.9301, 0.7433], ["Al", 0.4884, 0.6727, 0.7291], ["Al", 0.8312, 0.0171, 0.6576], ["O", 0.6822, 0.8639, 0.6405], ["Al", 0.3472, 0.5108, 0.942], ["Al", 0.583, 0.1006, 0.8111], ["Al", 0.5029, 0.8178, 0.9408], ["O", 0.897, 0.6748, 0.715], ["O", 0.5158, 0.3655, 0.875], ["O", 0.3182, 0.6445, 0.6426], ["O", 0.8739, 0.4451, 0.806], ["O", 0.7047, 0.3395, 0.6448], ["O", 0.1896, 0.344, 0.6422], ["O", 0.8907, 0.694, 0.7796], ["O", 0.6488, 0.8072, 0.7509], ["Al", 0.1161, 0.0848, 0.7334], ["O", 0.1163, 0.2475, 0.736], ["O", 0.8312, 0.6647, 0.9648], ["O", 0.4434, 0.2817, 0.6921], ["O", 0.1651, 0.8372, 0.9641], ["Y", 0.2222, 0.4546, 0.7653], ["O", 0.5533, 0.1237, 0.9043], ["Al", 0.6828, 0.7722, 0.9038], ["Al", 0.6869, 0.1124, 0.9326], ["Al", 0.9975, 0.337, 0.9431], ["O", 0.3852, 0.9773, 0.7176], ["O", 0.3552, 0.1775, 0.9645], ["O", 0.4399, 0.5176, 0.7529], ["Al", 0.0052, 0.5721, 0.7161], ["O", 0.093, 0.4778, 0.8624], ["Y", 0.7863, 0.3001, 0.766], ["O", 0.3402, 0.6591, 0.9634], ["O", 0.266, 0.3095, 0.8008], ["O", 0.0046, 0.4302, 0.7418], ["Al", 0.1774, 0.3901, 0.8863], ["Al", 0.8657, 0.0741, 0.8941], ["O", 0.2225, 0.0865, 0.7639], ["Al", 0.9283, 0.6281, 0.8121], ["Y", 0.1363, 0.6794, 0.9339], ["Al", 0.8298, 0.5897, 0.8827], ["O", 0.7843, 0.4085, 0.8798], ["O", 0.4392, 0.9201, 0.8101], ["Al", 0.4717, 0.4926, 0.8862], ["O", 0.819, 0.1311, 0.7356], ["Al", 0.9816, 0.2751, 0.7205], ["O", 0.6718, 0.3656, 0.9617], ["O", 0.1278, 0.7433, 0.7405], ["Al", 0.8697, 0.3436, 0.6628], ["Y", 0.0801, 0.0003, 0.8659], ["O", 0.3191, 0.4736, 0.687], ["Al", 0.1372, 0.6614, 0.8625], ["Y", 0.9793, 0.8458, 0.6764], ["Y", 0.2027, 0.1501, 0.9334], ["Y", 0.6737, 0.4723, 0.686], ["Al", 0.9903, 0.7841, 0.7473], ["O", 0.0121, 0.0538, 0.8177], ["O", 0.2998, 0.8426, 0.8646], ["O", 0.8408, 0.1052, 0.8566], ["Y", 0.4376, 0.1766, 0.7404], ["O", 0.2388, 0.0274, 0.8264], ["O", 0.5015, 0.4868, 0.6439], ["O", 0.6038, 0.6707, 0.8696], ["O", 0.1684, 0.3425, 0.9629], ["Y", 0.4983, 0.7645, 0.7917], ["O", 0.6446, 0.8175, 0.9635], ["Al", 0.3668, 0.4635, 0.8226], ["O", 0.0177, 0.4867, 0.6425], ["O", 0.3298, 0.3868, 0.9134], ["O", 0.4614, 0.7813, 0.7028], ["O", 0.1576, 0.029, 0.7003], ["O", 0.8522, 0.4329, 0.6942], ["O", 0.558, 0.1715, 0.7786], ["O", 0.8298, 0.1696, 0.6422], ["O", 0.3254, 0.449, 0.8603], ["O", 0.6781, 0.9493, 0.9135], ["O", 0.659, 0.3896, 0.7402], ["O", 0.2426, 0.0235, 0.8981], ["Y", 0.5151, 0.6874, 0.6683], ["O", 0.8655, 0.2267, 0.9126], ["Al", 0.8378, 0.0313, 0.8219], ["O", 0.3254, 0.1887, 0.6419], ["Al", 0.677, 0.5265, 0.9484], ["O", 0.3605, 0.8271, 0.9198], ["O", 0.0065, 0.3197, 0.6835], ["O", 0.8272, 0.9494, 0.6926], ["O", 0.825, 0.6657, 0.6459], ["O", 0.0224, 0.6802, 0.8892], ["Al", 0.6852, 0.6886, 0.8355], ["Al", 0.2797, 0.8885, 0.8278], ["Al", 0.1768, 0.4931, 0.6687], ["O", 0.5561, 0.5653, 0.8103], ["O", 0.1474, 0.4715, 0.919], ["O", 0.0017, 0.4867, 0.9636], ["O", 0.5024, 0.5028, 0.9634], ["O", 0.4937, 0.6615, 0.9187], ["O", 0.7167, 0.6042, 0.9113], ["Al", 0.794, 0.9521, 0.7313], ["O", 0.9786, 0.0051, 0.642], ["O", 0.8327, 0.6561, 0.8434], ["Y", 0.6619, 0.5773, 0.7577], ["O", 0.7654, 0.1307, 0.8029], ["Al", 0.3023, 0.7793, 0.7215], ["Y", 0.8673, 0.3196, 0.8469], ["Al", 0.1861, 0.121, 0.8009], ["O", 0.61, 0.6256, 0.7068], ["O", 0.3501, 0.6948, 0.7513], ["O", 0.4929, 0.0036, 0.6433], ["O", 0.1095, 0.7177, 0.8258]]}, "structure_after_r2scan": {"lattice_angstrom": [[9.228, 5.328, 0.0], [-9.228, 5.328, 0.0], [0.0, 0.0, 45.161]], "sites_fractional": [["Si", 0.0036, 0.5005, 0.6066], ["Si", 0.164, 0.8374, 0.6091], ["Si", 0.9976, 0.0007, 0.6058], ["Si", 0.1685, 0.3328, 0.6064], ["Si", 0.3287, 0.6623, 0.6069], ["Si", 0.3307, 0.1691, 0.6062], ["Si", 0.4993, 0.4958, 0.6069], ["Si", 0.6665, 0.8369, 0.6045], ["Si", 0.4973, 0.9997, 0.608], ["Si", 0.672, 0.3322, 0.6084], ["Si", 0.8301, 0.6643, 0.6093], ["Si", 0.8312, 0.1675, 0.6047], ["C", 0.1661, 0.6702, 0.594], ["C", 0.3309, 0.0009, 0.5937], ["C", 0.1642, 0.1657, 0.5923], ["C", 0.3344, 0.499, 0.5924], ["C", 0.4963, 0.8317, 0.5933], ["C", 0.5035, 0.3325, 0.5937], ["C", 0.6652, 0.666, 0.594], ["C", 0.8332, 0.0023, 0.5915], ["C", 0.6646, 0.1655, 0.5928], ["C", 0.835, 0.501, 0.5941], ["C", 0.9963, 0.832, 0.5941], ["C", 0.0009, 0.333, 0.5926], ["Si", 0.1665, 0.6678, 0.5516], ["Si", 0.3326, 0.9998, 0.5516], ["Si", 0.166, 0.1663, 0.5508], ["Si", 0.3338, 0.4999, 0.551], ["Si", 0.4986, 0.8328, 0.5513], ["Si", 0.5011, 0.333, 0.5514], ["Si", 0.6662, 0.666, 0.5514], ["Si", 0.8335, 0.0007, 0.5502], ["Si", 0.6658, 0.1665, 0.5511], ["Si", 0.8337, 0.5004, 0.5517], ["Si", 0.9993, 0.8326, 0.5517], ["Si", 0.0003, 0.3332, 0.5509], ["C", 0.1667, 0.5, 0.5372], ["C", 0.3333, 0.8333, 0.5372], ["C", 0.1667, 1.0, 0.5372], ["C", 0.3333, 0.3333, 0.5372], ["C", 0.5, 0.6667, 0.5372], ["C", 0.5, 0.1667, 0.5372], ["C", 0.6667, 0.5, 0.5372], ["C", 0.8333, 0.8333, 0.5372], ["C", 0.6667, 1.0, 0.5372], ["C", 0.8333, 0.3333, 0.5372], ["C", 0.0, 0.6667, 0.5372], ["C", 0.0, 0.1667, 0.5372], ["Si", 0.1667, 0.5, 0.4953], ["Si", 0.3333, 0.8333, 0.4953], ["Si", 0.1667, 1.0, 0.4953], ["Si", 0.3333, 0.3333, 0.4953], ["Si", 0.5, 0.6667, 0.4953], ["Si", 0.5, 0.1667, 0.4953], ["Si", 0.6667, 0.5, 0.4953], ["Si", 0.8333, 0.8333, 0.4953], ["Si", 0.6667, 1.0, 0.4953], ["Si", 0.8333, 0.3333, 0.4953], ["Si", 0.0, 0.6667, 0.4953], ["Si", 0.0, 0.1667, 0.4953], ["C", 0.1667, 0.6667, 0.4813], ["C", 0.3333, 0.0, 0.4813], ["C", 0.1667, 0.1667, 0.4813], ["C", 0.3333, 0.5, 0.4813], ["C", 0.5, 0.8333, 0.4813], ["C", 0.5, 0.3333, 0.4813], ["C", 0.6667, 0.6667, 0.4813], ["C", 0.8333, 0.0, 0.4813], ["C", 0.6667, 0.1667, 0.4813], ["C", 0.8333, 0.5, 0.4813], ["C", 0.0, 0.8333, 0.4813], ["C", 0.0, 0.3333, 0.4813], ["Si", 0.1667, 0.6667, 0.4395], ["Si", 0.3333, 0.0, 0.4395], ["Si", 0.1667, 0.1667, 0.4395], ["Si", 0.3333, 0.5, 0.4395], ["Si", 0.5, 0.8333, 0.4395], ["Si", 0.5, 0.3333, 0.4395], ["Si", 0.6667, 0.6667, 0.4395], ["Si", 0.8333, 0.0, 0.4395], ["Si", 0.6667, 0.1667, 0.4395], ["Si", 0.8333, 0.5, 0.4395], ["Si", 0.0, 0.8333, 0.4395], ["Si", 0.0, 0.3333, 0.4395], ["C", 1.0, 0.5, 0.4257], ["C", 0.1667, 0.8333, 0.4257], ["C", 0.0, 0.0, 0.4257], ["C", 0.1667, 0.3333, 0.4257], ["C", 0.3333, 0.6667, 0.4257], ["C", 0.3333, 0.1667, 0.4257], ["C", 0.5, 0.5, 0.4257], ["C", 0.6667, 0.8333, 0.4257], ["C", 0.5, 1.0, 0.4257], ["C", 0.6667, 0.3333, 0.4257], ["C", 0.8333, 0.6667, 0.4257], ["C", 0.8333, 0.1667, 0.4257], ["Si", 1.0, 0.5, 0.3838], ["Si", 0.1667, 0.8333, 0.3838], ["Si", 0.0, 0.0, 0.3838], ["Si", 0.1667, 0.3333, 0.3838], ["Si", 0.3333, 0.6667, 0.3838], ["Si", 0.3333, 0.1667, 0.3838], ["Si", 0.5, 0.5, 0.3838], ["Si", 0.6667, 0.8333, 0.3838], ["Si", 0.5, 1.0, 0.3838], ["Si", 0.6667, 0.3333, 0.3838], ["Si", 0.8333, 0.6667, 0.3838], ["Si", 0.8333, 0.1667, 0.3838], ["C", 0.1667, 0.6667, 0.3698], ["C", 0.3333, 0.0, 0.3698], ["C", 0.1667, 0.1667, 0.3698], ["C", 0.3333, 0.5, 0.3698], ["C", 0.5, 0.8333, 0.3698], ["C", 0.5, 0.3333, 0.3698], ["C", 0.6667, 0.6667, 0.3698], ["C", 0.8333, 0.0, 0.3698], ["C", 0.6667, 0.1667, 0.3698], ["C", 0.8333, 0.5, 0.3698], ["C", 0.0, 0.8333, 0.3698], ["C", 0.0, 0.3333, 0.3698], ["H", 0.1667, 0.6667, 0.3461], ["H", 0.3333, 0.0, 0.3461], ["H", 0.1667, 0.1667, 0.3461], ["H", 0.3333, 0.5, 0.3461], ["H", 0.5, 0.8333, 0.3461], ["H", 0.5, 0.3333, 0.3461], ["H", 0.6667, 0.6667, 0.3461], ["H", 0.8333, 0.0, 0.3461], ["H", 0.6667, 0.1667, 0.3461], ["H", 0.8333, 0.5, 0.3461], ["H", 0.0, 0.8333, 0.3461], ["H", 0.0, 0.3333, 0.3461], ["Si", 0.9978, 0.4965, 0.0006], ["Si", 0.1669, 0.8355, 0.9995], ["Si", 0.0016, 0.0025, 0.9978], ["Si", 0.1658, 0.3306, 0.0008], ["Si", 0.3332, 0.6646, 0.0009], ["Si", 0.3379, 0.1677, 0.9999], ["Si", 0.5013, 0.4988, 0.0016], ["Si", 0.6636, 0.8283, 0.9991], ["Si", 0.5059, 0.9996, 0.9979], ["Si", 0.6676, 0.3382, 0.9986], ["Si", 0.8367, 0.6691, 0.0009], ["Si", 0.8313, 0.166, 0.0003], ["C", 0.1661, 0.6653, 0.0132], ["C", 0.3379, 0.9996, 0.0127], ["C", 0.1685, 0.1666, 0.0137], ["C", 0.3332, 0.4983, 0.0139], ["C", 0.4989, 0.8323, 0.0137], ["C", 0.5021, 0.3341, 0.0145], ["C", 0.6673, 0.6659, 0.0145], ["C", 0.8317, 0.9984, 0.0125], ["C", 0.666, 0.1689, 0.0127], ["C", 0.8348, 0.5001, 0.0142], ["C", 0.0017, 0.8367, 0.0136], ["C", 0.9997, 0.331, 0.0142], ["Si", 0.1664, 0.6666, 0.0555], ["Si", 0.3346, 0.9998, 0.055], ["Si", 0.1667, 0.1663, 0.0554], ["Si", 0.3333, 0.4994, 0.056], ["Si", 0.4995, 0.8335, 0.0555], ["Si", 0.5007, 0.3334, 0.0559], ["Si", 0.6669, 0.6667, 0.0559], ["Si", 0.8331, 0.9993, 0.055], ["Si", 0.6658, 0.1671, 0.0551], ["Si", 0.8333, 0.4996, 0.0557], ["Si", 0.0003, 0.8344, 0.0553], ["Si", 0.9997, 0.3325, 0.0559], ["C", 0.1667, 0.5, 0.0696], ["C", 0.3333, 0.8333, 0.0696], ["C", 0.1667, 1.0, 0.0696], ["C", 0.3333, 0.3333, 0.0696], ["C", 0.5, 0.6667, 0.0696], ["C", 0.5, 0.1667, 0.0696], ["C", 0.6667, 0.5, 0.0696], ["C", 0.8333, 0.8333, 0.0696], ["C", 0.6667, 1.0, 0.0696], ["C", 0.8333, 0.3333, 0.0696], ["C", 0.0, 0.6667, 0.0696], ["C", 0.0, 0.1667, 0.0696], ["Si", 0.1667, 0.5, 0.1115], ["Si", 0.3333, 0.8333, 0.1115], ["Si", 0.1667, 1.0, 0.1115], ["Si", 0.3333, 0.3333, 0.1115], ["Si", 0.5, 0.6667, 0.1115], ["Si", 0.5, 0.1667, 0.1115], ["Si", 0.6667, 0.5, 0.1115], ["Si", 0.8333, 0.8333, 0.1115], ["Si", 0.6667, 1.0, 0.1115], ["Si", 0.8333, 0.3333, 0.1115], ["Si", 0.0, 0.6667, 0.1115], ["Si", 0.0, 0.1667, 0.1115], ["C", 0.1667, 0.6667, 0.1255], ["C", 0.3333, 0.0, 0.1255], ["C", 0.1667, 0.1667, 0.1255], ["C", 0.3333, 0.5, 0.1255], ["C", 0.5, 0.8333, 0.1255], ["C", 0.5, 0.3333, 0.1255], ["C", 0.6667, 0.6667, 0.1255], ["C", 0.8333, 0.0, 0.1255], ["C", 0.6667, 0.1667, 0.1255], ["C", 0.8333, 0.5, 0.1255], ["C", 0.0, 0.8333, 0.1255], ["C", 0.0, 0.3333, 0.1255], ["Si", 0.1667, 0.6667, 0.1673], ["Si", 0.3333, 0.0, 0.1673], ["Si", 0.1667, 0.1667, 0.1673], ["Si", 0.3333, 0.5, 0.1673], ["Si", 0.5, 0.8333, 0.1673], ["Si", 0.5, 0.3333, 0.1673], ["Si", 0.6667, 0.6667, 0.1673], ["Si", 0.8333, 0.0, 0.1673], ["Si", 0.6667, 0.1667, 0.1673], ["Si", 0.8333, 0.5, 0.1673], ["Si", 0.0, 0.8333, 0.1673], ["Si", 0.0, 0.3333, 0.1673], ["C", 1.0, 0.5, 0.1811], ["C", 0.1667, 0.8333, 0.1811], ["C", 0.0, 0.0, 0.1811], ["C", 0.1667, 0.3333, 0.1811], ["C", 0.3333, 0.6667, 0.1811], ["C", 0.3333, 0.1667, 0.1811], ["C", 0.5, 0.5, 0.1811], ["C", 0.6667, 0.8333, 0.1811], ["C", 0.5, 1.0, 0.1811], ["C", 0.6667, 0.3333, 0.1811], ["C", 0.8333, 0.6667, 0.1811], ["C", 0.8333, 0.1667, 0.1811], ["Si", 1.0, 0.5, 0.223], ["Si", 0.1667, 0.8333, 0.223], ["Si", 0.0, 0.0, 0.223], ["Si", 0.1667, 0.3333, 0.223], ["Si", 0.3333, 0.6667, 0.223], ["Si", 0.3333, 0.1667, 0.223], ["Si", 0.5, 0.5, 0.223], ["Si", 0.6667, 0.8333, 0.223], ["Si", 0.5, 1.0, 0.223], ["Si", 0.6667, 0.3333, 0.223], ["Si", 0.8333, 0.6667, 0.223], ["Si", 0.8333, 0.1667, 0.223], ["C", 0.1667, 0.6667, 0.237], ["C", 0.3333, 0.0, 0.237], ["C", 0.1667, 0.1667, 0.237], ["C", 0.3333, 0.5, 0.237], ["C", 0.5, 0.8333, 0.237], ["C", 0.5, 0.3333, 0.237], ["C", 0.6667, 0.6667, 0.237], ["C", 0.8333, 0.0, 0.237], ["C", 0.6667, 0.1667, 0.237], ["C", 0.8333, 0.5, 0.237], ["C", 0.0, 0.8333, 0.237], ["C", 0.0, 0.3333, 0.237], ["H", 0.1667, 0.6667, 0.2607], ["H", 0.3333, 0.0, 0.2607], ["H", 0.1667, 0.1667, 0.2607], ["H", 0.3333, 0.5, 0.2607], ["H", 0.5, 0.8333, 0.2607], ["H", 0.5, 0.3333, 0.2607], ["H", 0.6667, 0.6667, 0.2607], ["H", 0.8333, 0.0, 0.2607], ["H", 0.6667, 0.1667, 0.2607], ["H", 0.8333, 0.5, 0.2607], ["H", 0.0, 0.8333, 0.2607], ["H", 0.0, 0.3333, 0.2607], ["O", 0.1568, 0.8558, 0.6456], ["Y", 0.3496, 0.0339, 0.6723], ["O", 0.8624, 0.8923, 0.8906], ["O", 0.1592, 0.6188, 0.6954], ["O", 0.8332, 0.1849, 0.9637], ["O", 0.7, 0.8335, 0.8181], ["Al", 0.3378, 0.3375, 0.6657], ["O", 0.0657, 0.1758, 0.8895], ["O", 0.2986, 0.566, 0.8069], ["O", 0.0139, 0.0215, 0.9622], ["Al", 0.3662, 0.9527, 0.897], ["O", 0.5381, 0.9936, 0.961], ["Al", 0.5861, 0.2569, 0.8783], ["O", 0.594, 0.178, 0.8444], ["O", 0.9364, 0.9176, 0.7434], ["Al", 0.4755, 0.6578, 0.7287], ["Al", 0.8292, 0.012, 0.6578], ["O", 0.6804, 0.8601, 0.6407], ["Al", 0.3471, 0.5014, 0.9438], ["Al", 0.5679, 0.0891, 0.8112], ["Al", 0.4991, 0.8085, 0.9406], ["O", 0.8877, 0.6635, 0.715], ["O", 0.5048, 0.3575, 0.8784], ["O", 0.3157, 0.6411, 0.6429], ["O", 0.8596, 0.4297, 0.8065], ["O", 0.7015, 0.3352, 0.6447], ["O", 0.1861, 0.341, 0.6425], ["O", 0.88, 0.6801, 0.7794], ["O", 0.6372, 0.7951, 0.7508], ["Al", 0.1046, 0.0732, 0.7335], ["O", 0.105, 0.2359, 0.7363], ["O", 0.8265, 0.6604, 0.9653], ["O", 0.4374, 0.2754, 0.6922], ["O", 0.1631, 0.8319, 0.9639], ["Y", 0.2122, 0.4428, 0.7657], ["O", 0.5445, 0.1116, 0.9043], ["Al", 0.6797, 0.7607, 0.904], ["Al", 0.6794, 0.1017, 0.9326], ["Al", 0.9887, 0.3312, 0.9429], ["O", 0.3766, 0.9672, 0.7174], ["O", 0.3492, 0.1756, 0.9645], ["O", 0.4295, 0.5047, 0.753], ["Al", 0.997, 0.5618, 0.7162], ["O", 0.0788, 0.4613, 0.8611], ["Y", 0.7735, 0.2885, 0.766], ["O", 0.3372, 0.6522, 0.9633], ["O", 0.2514, 0.297, 0.8019], ["O", 0.9947, 0.4198, 0.7421], ["Al", 0.1644, 0.3789, 0.8864], ["Al", 0.8566, 0.0624, 0.894], ["O", 0.2117, 0.0769, 0.764], ["Al", 0.9161, 0.6132, 0.8119], ["Y", 0.1306, 0.672, 0.9337], ["Al", 0.822, 0.5778, 0.8826], ["O", 0.7723, 0.3957, 0.8797], ["O", 0.4263, 0.9073, 0.8099], ["Al", 0.4592, 0.4867, 0.8873], ["O", 0.8096, 0.12, 0.7359], ["Al", 0.9715, 0.2649, 0.7206], ["O", 0.6689, 0.3613, 0.9622], ["O", 0.1191, 0.7342, 0.7404], ["Al", 0.8659, 0.338, 0.6627], ["Y", 0.0714, 0.9901, 0.8658], ["O", 0.3154, 0.4695, 0.6875], ["Al", 0.1265, 0.646, 0.8621], ["Y", 0.9749, 0.8373, 0.6759], ["Y", 0.1955, 0.1388, 0.9333], ["Y", 0.668, 0.4647, 0.6855], ["Al", 0.9801, 0.7721, 0.7473], ["O", 0.9996, 0.0431, 0.8177], ["O", 0.2889, 0.8279, 0.8643], ["O", 0.8247, 0.0885, 0.8567], ["Y", 0.4271, 0.1673, 0.7401], ["O", 0.2255, 0.0134, 0.8263], ["O", 0.4976, 0.4829, 0.6441], ["O", 0.5971, 0.6603, 0.87], ["O", 0.1662, 0.3423, 0.9632], ["Y", 0.4877, 0.753, 0.7915], ["O", 0.6385, 0.8093, 0.9639], ["Al", 0.3555, 0.4525, 0.8231], ["O", 0.0137, 0.4823, 0.6428], ["O", 0.3141, 0.3787, 0.9141], ["O", 0.454, 0.7723, 0.7029], ["O", 0.1504, 0.0183, 0.7009], ["O", 0.8439, 0.4218, 0.6945], ["O", 0.545, 0.1615, 0.7787], ["O", 0.8272, 0.1647, 0.6424], ["O", 0.316, 0.4429, 0.8609], ["O", 0.6699, 0.936, 0.914], ["O", 0.6495, 0.379, 0.7403], ["O", 0.234, 0.0095, 0.8978], ["Y", 0.5127, 0.6843, 0.6682], ["O", 0.855, 0.2132, 0.9126], ["Al", 0.8237, 0.0171, 0.8218], ["O", 0.3212, 0.1843, 0.6422], ["Al", 0.675, 0.521, 0.9485], ["O", 0.3565, 0.816, 0.9194], ["O", 0.0018, 0.3136, 0.6839], ["O", 0.8207, 0.9421, 0.6927], ["O", 0.821, 0.6605, 0.6459], ["O", 0.0135, 0.6661, 0.8888], ["Al", 0.6742, 0.675, 0.8356], ["Al", 0.2664, 0.8741, 0.8275], ["Al", 0.1724, 0.4872, 0.6686], ["O", 0.5437, 0.55, 0.811], ["O", 0.1265, 0.4601, 0.9178], ["O", 0.9966, 0.4824, 0.9638], ["O", 0.5003, 0.4967, 0.964], ["O", 0.4897, 0.6478, 0.9189], ["O", 0.7187, 0.6002, 0.9119], ["Al", 0.7828, 0.9402, 0.7313], ["O", 0.9766, 0.0003, 0.6424], ["O", 0.8219, 0.6424, 0.8434], ["Y", 0.6527, 0.5676, 0.7569], ["O", 0.7502, 0.1177, 0.8034], ["Al", 0.2938, 0.7694, 0.7213], ["Y", 0.8516, 0.3027, 0.847], ["Al", 0.173, 0.1087, 0.801], ["O", 0.6024, 0.6157, 0.7069], ["O", 0.3377, 0.6802, 0.7509], ["O", 0.4918, 0.0016, 0.6436], ["O", 0.097, 0.7036, 0.8256]]}, "definitions": "The barrier for holes is the channel's valence edge less the insulator's, and that for electrons is the insulator's conduction edge less the channel's. By our own rule, the glass's valence edge passes over one filled level for every 20 anions, which in oxides usually puts it 0.2 to 0.7 eV under the highest, and with nitrogen can put it further. Its conduction edge passes over up to as many empty levels that are spread over fewer than ten atoms.", "run_times": ["r²SCAN and HSE06 on the channel's crystal (8 atoms): 8 s on 16 vCPUs (Intel Xeon).", "melt, quench and vibrations of the glass with PET-MAD, 6 runs (115 atoms): 1,015 to 2,264 s each on 4 vCPUs (AMD EPYC, Intel Xeon).", "r²SCAN relaxation of the glass in the DFT code, 6 runs (115 atoms): 102 to 998 s each on 16 vCPUs (AMD EPYC, Intel Xeon).", "levels of the glass in the DFT code, once with HSE06 and twice with dielectric-dependent PBE0, 6 runs (115 atoms): 194 to 282 s each on 16 vCPUs (AMD EPYC, Intel Xeon).", "melt and quench of the insulator on the channel with PET-MAD, 10 runs (290 atoms): 808 to 1,648 s each on 16 vCPUs (AMD EPYC, Intel Xeon).", "r²SCAN relaxation of the stack in the DFT code, 10 runs (386 atoms): 159 to 420 s each on 16 vCPUs (AMD EPYC, Intel Xeon)."]}